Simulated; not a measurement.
{"formula": "BaTiO3", "space_group": "P6_3/mmc", "property": "point defect", "of": {"defect": "C on O's site", "site": ["O", "12k", 0.1652, 0.3304, 0.5806]}, "method": {"name": "r²SCAN supercell at one k-point, searched from several starting structures in PBEsol, corrected for its size, and set against HSE06's band edges", "program": "VASP 6.6.1, with our DFT code for the band edges and the permittivity, and pydefect 0.10.1 for the correction", "known_error": "Twenty-four acceptors' levels were 0.26 eV from measured ones on average, and mostly too deep; formation energies were 0.5 eV off for Schottky and Frenkel pairs, nearly all in halides, and a like calculation of neutral oxygen vacancies was 0.8 eV off."}, "notes": ["The remaining notes are on the crystal's structure and ground state.", "The crystal lies 8 meV per atom above another structure of this formula, a measured one (COD 9016624) in space group R3m.", "A real form can lie above another if it is made at high pressure or temperature. DFT can also misrank two forms, as r²SCAN puts rutile above anatase, and hcp Co above bcc.", "The gap in r²SCAN is typically 20 to 30% too narrow, by our tests."], "caution": "Some of these results are doubtful; see the notes after them.", "structure": {"cell": {"a": 5.727, "c": 13.954}, "sites": [["Ba", "2b", 0, 0, 0.25], ["Ba", "4f", "1/3", "2/3", 0.097], ["Ti", "2a", 0, 0, 0], ["Ti", "4f", "1/3", "2/3", 0.6537], ["O", "6h", 0.5179, 0.0358, 0.25], ["O", "12k", 0.1652, 0.3304, 0.5806]], "relaxed_in": "r²SCAN", "starting_structure": "a measured one from the Crystallography Open Database"}, "values": {"stable_charges": null, "transition_levels": null, "formation_energy_with_fermi_level_at_valence_band_top_eV": null, "formation_energy_with_fermi_level_in_mid_gap_eV": null}, "ground_state": {"method": "r²SCAN", "program": "our DFT code", "energy_above_hull_meV_per_atom": 8, "magnetic_order": "none"}, "notes_on_the_results": {"notes": ["By its imaginary polar vibration the perfect crystal would distort at 0 K, and these numbers are for the undistorted form.", "Charges from +4 to −2 were calculated, in a supercell of 90 atoms whose images lie 9.9 Å apart. There, at one mean-value k-point, away from Γ, VASP relaxed 23 defect structures with PBEsol, and then, with r²SCAN, the best at each charge that the defect held. A relaxation stops, often at its first step in the second functional, once it is predicted to gain under 4 meV more in the first or 8 meV in the second, and that gain is counted. One that runs out of steps may have up to 50 meV left. The size correction (after Kumagai and Oba) uses a static permittivity taken as 121 to over 200 by axis. In our DFT code's perturbation theory with r²SCAN a polar vibration is imaginary, at 123i cm⁻¹, so the crystal has no static permittivity of its own, and that vibration is taken as real and very soft. Of two sites it is on the one that is lowest at a charge of −2, by 0.30 eV in PBEsol. Its other charges were started only there, and on another site its levels may differ.", "The band edges are HSE06's, by our DFT code, 3.3 eV apart. Aligned by the mean electrostatic potential, HSE06's valence-band top lies 0.72 eV below r²SCAN's, and its conduction-band bottom 0.40 eV above r²SCAN's, whose gap is 2.19 eV with the supercell's settings. Unless it is said below, a deep level stays put while those edges move, so its depth changes by that edge's shift.", "The defect's levels aren't settled, since the perfect crystal itself gains by the distortion that the defect sets off.", "What follows is what came out all the same, and none of it is settled. Started from the distortion around one of the defect's states, the perfect supercell falls by 0.15 eV in PBEsol, and each state's energy may hold a gain of that kind. As the Fermi level rises through the gap, the defect's charge goes from +4 to +1, then −2. (+4/+1) lies 2.32 eV above the valence-band top and 0.99 eV below the conduction-band bottom. It takes more than one electron at once (negative U), and there the charge +3 lies 0.34 eV higher and +2 lies 0.51 eV higher. (+1/−2) lies 2.48 eV above the valence-band top and 0.83 eV below the conduction-band bottom. It takes more than one electron at once (negative U), and there the charge 0 lies 0.27 eV higher and −1 lies 0.15 eV higher.", "At a charge of −2, it has 2 Ti at 1.88 Å and 3 Ba at 2.89 Å, where O had 2 Ti at 1.95 to 1.99 Å and 3 Ba at 2.87 Å. At a charge of +1, with one unpaired electron and 45% of the atoms' spin on one C, it has 1 O at 1.37 Å, 2 Ti at 2.07 to 2.11 Å and 3 Ba at 2.88 to 2.98 Å, where O had 2 Ti at 1.95 to 1.99 Å and 3 Ba at 2.87 Å, and lies 0.3 Å off the site, and one O atom has moved 1.2 Å towards the defect's site. At a charge of +4, it has 2 O at 1.30 Å and 1 Ba at 2.74 Å, where O had 2 Ti at 1.95 to 1.99 Å and 3 Ba at 2.87 Å (of which 2 Ba are now 3.66 to 3.69 Å away and 2 Ti are now 2.17 to 2.71 Å away), and lies 1.0 Å off the site, and one O atom has moved 1.2 Å towards the defect's site.", "At a charge of +2 it can rearrange, but the best such structure that was found misses being stable by 0.51 eV where it comes nearest: it has 2 O at 1.50 Å, 1 Ti at 1.96 Å and 1 Ba at 2.97 Å, where O had 2 Ti at 1.95 to 1.99 Å and 3 Ba at 2.87 Å (of which 2 Ba are now 3.31 to 3.77 Å away and 1 Ti is now 2.73 Å away), and lies 1.0 Å off the site.", "Formation energy, not settled: 0.94 eV with the Fermi level in mid-gap (−5.69 eV at the valence-band top and 2.10 eV at the conduction-band bottom), under the conditions of growth that favour the defect most, with chemical potentials, counted from the elements at 0 K, of 0.00 eV for C and −4.50 eV for O, in equilibrium with elemental C, solid Ba₄Ti₃O₁₀ from the Materials Project and solid TiC from the Materials Project. Where the energy is below zero, the defect would form until it had moved the Fermi level.", "At a charge of −2 the defect can capture a hole from the valence-band top, which frees 2.33 eV. Its luminescence isn't settled, since its levels aren't, so these numbers are only for information. The atoms then move, by 1.6 amu^½ Å in mass-weighted distance, and give 0.88 eV to phonons, so the emission peaks at 1.46 eV. Of that relaxation, 0.29 eV is the correction for the cell's size, mostly for the ions' polarisation beyond it. The motion and its forces are only those within the cell. By the forces that set off that motion, the phonons' mean energy is 67 meV, and so the Huang–Rhys factor is 13. That makes the band 0.57 eV wide at half its height in the cold, and 0.61 eV at 300 K. The two states' parabolas cross 0.61 eV up, which is the classical barrier to capture without light. Any error in HSE06's gap passes into these energies. This capture is at the level (−1/−2), 2.33 eV above the valence-band top and 0.98 eV below the conduction-band bottom. That isn't among the levels above, since the state at a charge of −1 misses being stable by 0.15 eV where it comes nearest. In that state, with one unpaired electron and 58% of the atoms' spin on one C, it has 2 Ti at 1.98 Å and 3 Ba at 2.89 to 2.92 Å, where O had 2 Ti at 1.95 to 1.99 Å and 3 Ba at 2.87 Å.", "No charge more positive than +4 was calculated, though it may reach one, so a level may be missing, and the formation energy too high. Only the nearest neighbours are listed, so longer bonds may be left out."]}, "run_times": {"this_property": ["Our DFT code, r²SCAN single point (30 atoms, 32 k-points): 21 s on 4 vCPUs (Intel Xeon Platinum 8488C).", "Our DFT code, HSE06 single point (30 atoms, 32 k-points): 66 s on 16 vCPUs (AMD EPYC).", "Our DFT code, r²SCAN single point with band energies (30 atoms, 75 k-points, bands at 4 k-points): 23 s on 4 vCPUs (Intel Xeon 6975P-C).", "Our DFT code, r²SCAN DFPT Γ-point phonons, permittivity and Born charges with their ground state (30 atoms, 50 k-points, further k-points of its own for the field's response): 1.8 min on 16 vCPUs (AMD EPYC).", "pydefect, finite-size charge corrections, 31 runs: 2 to 8 s each on 4 vCPUs, summing to 81 s.", "Its runs, timed or not, include those on the perfect crystal, and any on an element, but not those behind its hull of competing phases."]}}